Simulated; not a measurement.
{"formula": "Pb2BiTaO6", "space_group": "R-3", "property": "refractive index and optical absorption", "method": {"name": "r²SCAN by independent particles, moved to HSE06's gap, without excitons, local fields, phonons or spin–orbit coupling", "program": "dft", "known_error": "In our tests on 54 crystals with direct gaps over 1.2 eV, it missed the refractive index measured below the gap by 3% on average, while Abbe numbers were about a quarter too high, and absorption near the edge was often only half the measured."}, "notes": ["If p, d or f levels of Pb and Bi form a band edge, spin–orbit coupling mixes them, which can brighten a weak or forbidden transition, though not one that parity forbids, and can shrink the spread between polarisations.", "The onsets share the error of HSE06's gap. In our tests on 25 oxides of early transition metals to which it gave 2 to 4 eV, HSE06 missed the measured gap, mostly an edge of absorption, by 0.4 eV on average, and was usually too wide.", "Coordinates of k are in the reciprocal axes of the conventional cell.", "The remaining notes are on the crystal's structure and ground state.", "With spin–orbit coupling a gap in r²SCAN is usually too narrow, so it needn't be nearer the real one than the gap without."], "caution": "Some of these results are doubtful; see the notes after them.", "values": {"refractive_index_at_long_wavelengths": 2.49, "electronic_permittivity": 6.18, "refractive_index_at_589_nm": 2.62, "refractive_index_at_589_nm_by_polarisation": {"across c": 2.61, "along c": 2.63}, "birefringence_at_long_wavelengths": 0.011, "birefringence_at_589_nm": 0.024, "abbe_number": 15, "onset_of_direct_absorption_at_1_per_μm_eV": 3.4, "onset_above_band_gap_eV": 0.55, "onset_of_direct_absorption_at_10_per_μm_eV": 3.75, "direct_absorption_at_589_nm_per_μm": 0, "efficiency_of_an_ideal_solar_cell_0.5_μm_thick_by_direct_absorption_percent": 1.6}, "structure": {"cell": {"a": 6.112, "c": 13.981}, "sites": [["Pb", "6c", 0, 0, 0.2673], ["Bi", "3a", 0, 0, 0], ["Ta", "3b", 0, 0, 0.5], ["O", "18f", 0.0476, 0.4404, 0.2526]], "relaxed_in": "r²SCAN", "starting_structure": "a calculated one from the Open Quantum Materials Database"}, "ground_state": {"method": "r²SCAN", "program": "dft", "energy_above_hull_meV_per_atom": 78, "magnetic_order": "none"}, "notes_on_the_results": {"notes": ["Every transition is moved up by 0.58 eV, which makes the least direct gap 2.90 eV, as in HSE06. The band gap in HSE06 is 2.84 eV, and without phonons nothing is absorbed between the two.", "The transition across r²SCAN's least direct gap, at the zone-boundary point k = (0, 0, 1.5), is forbidden or nearly so: its Kane energy 2|p|²/m is under 0.01 eV. The first transition at that point whose mean Kane energy is 1 eV or more lies 0.46 eV higher.", "Direct absorption that is under 1 per μm, but can still matter in a thick piece, begins at the least direct gap of 2.90 eV.", "Some polarisation reaches 1 per μm at 3.36 eV, and at 3.54 eV all of them do, a spread of 0.18 eV. By axis, it is first reached at 3.54 eV across c and 3.36 eV along c.", "Up to 10 eV, the mean ε₂, smoothed by 0.1 eV, has a peak of 9.9 at 6.1 eV.", "Sunlight (AM1.5G) offers 2.8 mA/cm² above the band gap of 2.84 eV, of which a film 500 nm thick on a mirror, with no reflection at its front, absorbs 0.7 by direct transitions. With only the radiative loss of a perfect absorber with that gap, a film's efficiency would be 1.6%.", "Spin–orbit coupling, which is left out, narrows the least direct gap by 0.29 eV, and may move the onsets by as much. The Abbe number would be lower, with the edge so near to blue light.", "The remaining notes are on the crystal's structure and ground state.", "Without spin–orbit coupling, a wide gap in r²SCAN of an oxide of Bi is typically within about 10% of the measured edge of absorption."]}, "run_times": {"this_property": ["HSE06 single point with band energies (10 atoms, 4×4×4 k-mesh, bands at 1 k-point): 19 s on 16 vCPUs (Intel Xeon).", "r²SCAN single point with independent-particle optics (10 atoms, 5×5×5 k-mesh, 84 bands, k·p interpolation between the k-points): 58 s on 4 vCPUs (Intel Xeon).", "r²SCAN single point with independent-particle optics (10 atoms, 5×5×5 k-mesh, 1 k-point for the optics, 21 empty bands): 15 s on 4 vCPUs (Intel Xeon).", "Together these used 9.9 vCPU-minutes."]}}